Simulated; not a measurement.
{"material": "amorphous Hf₇₃Si₁₅Bi₁₂ oxide", "family": "optical oxide films and glasses", "design": {"base": "Hf", "second": "Bi", "second_percent": 12, "third": "Si", "third_percent": 15, "fourth": null, "fourth_percent": 0}, "nominal_atomic_percent": {"Bi": 4.08, "Hf": 24.83, "O": 65.99, "Si": 5.1}, "method": "One cell of this glass, which learned potentials quenched from the melt and DFT then relaxed. One cell's values scatter about the glass's. Springs kept the hot anions from pairing. So fast a quench leaves more disorder than a real glass has, and the composition may really crystallise or unmix. VASP then calculated the cells in r²SCAN+rVV10 at one k-point, without spin. A cell counts as relaxed if no force is over 0.15 eV/Å. A learned potential proposes how the ions follow a strain or a field, and directions in which it slides are pinned. That can leave one cell's modulus a fifth too high. The moduli are Voigt's averages, an upper bound. Neighbours are counted within 1.32 times the cation's usual distance to its three nearest anions, and their means are over the cations. The mean bond length averages each kind of bond's median. The formation energy is from the elements' crystals and molecules, whose runs had their own cutoff and k-meshes, with no correction. The electrons' responses are plain r²SCAN's. The spectrum is of independent electrons on a finer mesh, with the empty bands raised by HSE06's shift. Tauc's line is fitted where α is 30,000 to 200,000 per cm, and no gap is given where it ends well below the cells' lowest transitions. The index is at 633 nm, from ε∞ in a finite field, with that spectrum's dispersion.", "check_against_measurements": {"summary": "Against measurements on dense films and bulk glasses of oxides and oxynitrides, this method's mean error, and its root-mean-square error in a change, were: density 1% low and 5% (45 cases); Young's modulus 18% low and 21% (29 cases); index 1% high and 3% (34 cases); dielectric constant κ 3% low and 37% (76 cases); Tauc gap 13% low and 23% (31 cases, and 1 with no value). Over amorphous materials of all sorts, they were 1% high and 2% for 50 bond lengths, and 1% high and 13% for 53 coordination numbers. No formation energy or thermal conductivity was compared.", "properties": {"density": {"bar": "met", "least_change_taken_as_resolved": "12%"}, "Young's modulus": {"bar": "missed, with an error in a change of 21% (23% among films), against a bar of 11% and 64% for predicting no change", "least_change_taken_as_resolved": "26%"}, "refractive index": {"bar": "missed, with an error in a change of 4.1% among films, against a bar of 3.5% and 19% for predicting no change", "least_change_taken_as_resolved": "7%"}, "dielectric constant κ": {"bar": "missed, with an error in a change of 37% (45% among films), against a bar of 15% and 90% for predicting no change", "least_change_taken_as_resolved": "57%"}, "Tauc gap": {"bar": "missed, with an error in a change of 23%, against a bar of 9% and 39% for predicting no change", "least_change_taken_as_resolved": "26%"}, "mean bond length": {"bar": "missed, with an error in a change of 2.7% among films, against a bar of 2% and 22% for predicting no change", "least_change_taken_as_resolved": "4%"}, "mean coordination number": {"bar": "missed, with an error in a change of 13% (15% among films), against a bar of 10% and 69% for predicting no change", "least_change_taken_as_resolved": "17%"}}}, "atoms_in_the_cell": {"Bi": 4, "Hf": 25, "O": 66, "Si": 5}, "density_g_per_cm3": 8.244, "youngs_modulus_gpa": 132.291, "mean_coordination": 5.912, "mean_bond_length_angstrom": 2.093, "formation_energy_ev_per_atom": -3.357, "static_dielectric_constant": 18.325, "refractive_index": 2.049, "tauc_gap_ev": 4.743, "bulk_modulus_gpa": 104.095, "shear_modulus_gpa": 51.348, "electronic_dielectric_constant": 4.063, "hse06_gap_between_levels_at_gamma_ev": 4.496, "failures": [], "structure_from_the_learned_potential": {"cubic_cell_side_angstrom": 10.975, "positions_angstrom": {"Bi": [[9.785, 10.628, 7.625], [2.587, 4.824, 8.685], [5.572, 10.246, 7.812], [10.191, 9.591, 3.794]], "Hf": [[2.067, 10.313, 5.621], [4.16, 1.455, 0.12], [1.667, 6.428, 4.736], [10.825, 7.124, 10.246], [7.525, 7.865, 5.691], [8.272, 7.307, 2.006], [10.187, 5.602, 6.873], [3.324, 3.501, 3.288], [2.445, 7.056, 1.358], [2.389, 9.632, 9.808], [5.088, 2.954, 6.371], [9.969, 4.164, 3.86], [4.92, 8.631, 3.832], [8.077, 7.702, 8.729], [8.214, 2.744, 6.89], [5.308, 9.045, 0.614], [6.45, 3.123, 2.583], [7.544, 0.061, 1.851], [1.425, 3.89, 0.782], [7.001, 0.559, 4.974], [7.583, 1.486, 10.073], [10.455, 10.149, 0.358], [5.061, 7.104, 8.977], [8.914, 4.24, 1.01], [6.33, 4.299, 9.962]], "O": [[10.721, 4.192, 8.19], [6.888, 6.132, 9.302], [10.928, 10.13, 5.913], [1.867, 2.372, 2.259], [6.123, 9.614, 2.493], [4.492, 5.196, 9.597], [6.25, 8.655, 9.748], [8.553, 10.919, 3.692], [6.149, 7.85, 7.381], [5.076, 4.972, 6.054], [0.721, 10.661, 9.879], [1.2, 6.238, 6.967], [6.406, 9.588, 5.268], [4.08, 2.492, 4.759], [1.376, 5.778, 10.77], [8.851, 0.266, 0.068], [2.856, 9.285, 7.799], [8.202, 3.546, 10.129], [3.502, 2.936, 7.78], [3.402, 6.776, 7.8], [6.369, 1.156, 3.201], [10.843, 2.335, 3.916], [7.493, 1.994, 1.126], [5.646, 2.331, 10.076], [6.198, 6.926, 4.421], [8.518, 8.976, 7.17], [9.391, 1.967, 8.591], [0.039, 0.401, 1.906], [10.713, 3.229, 10.664], [9.124, 9.184, 1.705], [2.161, 4.551, 4.493], [9.393, 3.941, 5.9], [3.334, 0.63, 9.159], [8.446, 3.251, 2.918], [6.574, 7.48, 1.134], [6.64, 3.41, 7.915], [3.795, 6.8, 4.493], [8.589, 0.873, 6.247], [4.588, 2.548, 1.79], [9.794, 6.577, 8.661], [3.759, 7.947, 10.416], [1.367, 7.267, 2.958], [8.703, 5.581, 2.821], [1.092, 2.117, 8.654], [3.578, 10.431, 0.368], [9.477, 8.705, 9.995], [1.191, 7.961, 8.852], [1.048, 8.48, 0.436], [2.78, 5.063, 1.811], [8.32, 6.399, 6.755], [3.987, 8.132, 2.071], [1.537, 0.274, 3.952], [9.338, 6.258, 0.46], [6.921, 2.719, 5.297], [2.773, 2.903, 10.642], [8.667, 8.054, 4.055], [5.16, 4.642, 3.46], [3.767, 9.827, 4.735], [7.3, 0.213, 8.559], [5.577, 0.928, 6.484], [10.675, 5.88, 4.866], [1.821, 8.224, 5.865], [6.115, 0.004, 0.275], [6.769, 4.485, 1.008], [10.796, 4.289, 1.988], [2.311, 0.886, 6.748]], "Si": [[2.071, 7.742, 7.454], [2.542, 1.625, 8.131], [0.781, 1.357, 3.028], [5.048, 5.758, 4.662], [10.686, 2.864, 9.077]]}}, "structure_relaxed_by_dft": {"cubic_cell_side_angstrom": 10.936, "positions_angstrom": {"Bi": [[9.742, 10.6, 7.616], [2.542, 4.82, 8.658], [5.533, 10.147, 7.671], [10.199, 9.533, 3.771]], "Hf": [[2.063, 10.278, 5.616], [4.135, 1.45, 0.126], [1.648, 6.412, 4.69], [10.771, 7.096, 10.208], [7.531, 7.806, 5.681], [8.232, 7.254, 1.999], [10.15, 5.592, 6.855], [3.319, 3.493, 3.261], [2.457, 7.044, 1.315], [2.368, 9.612, 9.769], [5.069, 2.964, 6.366], [9.955, 4.164, 3.856], [4.908, 8.606, 3.824], [8.02, 7.702, 8.732], [8.186, 2.756, 6.85], [5.282, 9.03, 0.623], [6.445, 3.116, 2.612], [7.548, 0.062, 1.838], [1.412, 3.88, 0.782], [6.997, 0.573, 4.949], [7.53, 1.452, 10.012], [10.416, 10.106, 0.358], [5.04, 7.064, 8.967], [8.884, 4.158, 1.016], [6.303, 4.281, 9.954]], "O": [[10.678, 4.221, 8.232], [6.864, 6.106, 9.281], [10.884, 10.105, 5.87], [1.869, 2.351, 2.23], [6.121, 9.578, 2.503], [4.462, 5.181, 9.603], [6.207, 8.628, 9.722], [8.537, 10.863, 3.686], [6.154, 7.811, 7.373], [5.061, 4.982, 6.054], [0.697, 10.637, 9.821], [1.216, 6.198, 6.947], [6.405, 9.571, 5.351], [4.09, 2.501, 4.729], [1.364, 5.744, 10.689], [8.826, 0.271, 0.051], [2.831, 9.278, 7.743], [8.166, 3.523, 10.078], [3.491, 2.937, 7.758], [3.411, 6.771, 7.763], [6.361, 1.148, 3.172], [10.826, 2.323, 3.917], [7.487, 2.001, 1.11], [5.612, 2.319, 10.041], [6.171, 6.924, 4.406], [8.56, 8.881, 7.134], [9.335, 1.965, 8.551], [0.013, 0.402, 1.907], [10.66, 3.174, 10.662], [9.073, 9.144, 1.685], [2.095, 4.519, 4.44], [9.435, 3.904, 5.896], [3.308, 0.629, 9.136], [8.455, 3.204, 2.902], [6.522, 7.441, 1.13], [6.612, 3.387, 7.898], [3.764, 6.787, 4.483], [8.572, 0.892, 6.216], [4.588, 2.544, 1.784], [9.744, 6.592, 8.613], [3.724, 7.909, 10.404], [1.349, 7.246, 2.911], [8.653, 5.536, 2.841], [1.066, 2.117, 8.611], [3.55, 10.394, 0.381], [9.429, 8.69, 9.971], [1.189, 7.939, 8.817], [1.033, 8.457, 0.422], [2.787, 5.06, 1.782], [8.256, 6.297, 6.702], [3.957, 8.136, 2.085], [1.561, 0.242, 3.91], [9.308, 6.221, 0.464], [6.909, 2.745, 5.244], [2.754, 2.901, 10.586], [8.644, 8.016, 4.032], [5.14, 4.648, 3.448], [3.795, 9.799, 4.793], [7.285, 0.137, 8.505], [5.585, 0.972, 6.458], [10.62, 5.905, 4.85], [1.782, 8.195, 5.83], [6.101, 0.011, 0.281], [6.762, 4.471, 1.024], [10.775, 4.298, 1.99], [2.299, 0.907, 6.715]], "Si": [[2.066, 7.717, 7.416], [2.525, 1.631, 8.108], [0.786, 1.345, 3.019], [5.025, 5.755, 4.654], [10.627, 2.855, 9.06]]}}, "run_times": ["melt and quench on the learned potential PET-MAD-S 1.6 (with VASP's single points, to correct its pressure), 6 runs (97 to 100 atoms): 5,020 to 6,622 s each on 4 vCPUs (AMD EPYC, Intel Xeon).", "r²SCAN+rVV10 relaxation in VASP, 6 runs (97 to 100 atoms): 252 to 493 s each on 16 vCPUs (AMD EPYC, Intel Xeon).", "r²SCAN response to a field in VASP, 4 runs (97 to 100 atoms): 847 to 1,348 s each on 16 vCPUs (Intel Xeon).", "r²SCAN response to a field in VASP (again, by damped steps, as the Born charges had missed their sum rule), 4 runs (97 to 100 atoms): 1,319 to 1,554 s each on 16 vCPUs (AMD EPYC).", "r²SCAN+rVV10 force constants in VASP, 4 runs (97 to 100 atoms): 418 to 535 s each on 16 vCPUs (AMD EPYC, Intel Xeon).", "r²SCAN+rVV10 elastic constants in VASP, 6 runs (97 to 100 atoms): 749 to 1,390 s each on 16 vCPUs (AMD EPYC, Intel Xeon).", "HSE06 levels in VASP, 4 runs (97 to 100 atoms): 172 to 253 s each on 16 vCPUs (Intel Xeon).", "r²SCAN optical spectrum in VASP, 4 runs (97 to 100 atoms): 739 to 940 s each on 16 vCPUs (AMD EPYC, Intel Xeon)."]}